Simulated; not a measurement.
{"formula": "NiIr5Zn6", "space_group": "Cmmm", "property": "relaxed structure and formation energy", "method": {"name": "r²SCAN", "program": "our DFT code", "known_error": "On alloys and other crystals with few anions or none in our tests, it missed measured formation enthalpies by 0.05 eV per atom and volumes by 1.5% on average. Its competing phases and elements may have used any of our builds. Put on one zero, their energies agreed within 0.13 meV per atom in nine of ten, but about one magnetic run in fifty ended in another state."}, "notes": ["A learned potential took the relaxation's first steps, and DFT finished it. No distortion of lower symmetry was looked for, except any that an order of spins or orbitals brings, so the crystal may be unstable against one.", "The values with spin–orbit coupling rest on a further run, with no atom moved. All the others leave it out. In our tests on six compounds, our DFT code and VASP differed by 0.01 eV per atom on average in the coupling's effect on the formation energy.", "The hull is built from a list of measured and predicted phases of these elements, in the same method. Most of those were relaxed by a learned potential and then loosely by DFT, which in a few left the potential's cell as it was.", "In our tests the cohesive energies of 22 transition metals missed by 0.4 eV per atom on average, and a compound carries its elements' errors in proportion.", "The states at the Fermi level are averaged over about 0.1 eV.", "A label such as Ir1 counts that element's sites, in the structure's order.", "The formation energy is relative to ferromagnetic fcc Ni, fcc Ir and hcp Zn.", "Our list of phases has no other structure of this formula, so none was compared."], "values": {"formation_energy_eV_per_atom": -0.197, "energy_above_hull_meV_per_atom": 49, "cohesive_energy_eV_per_atom": 4.29, "band_gap_eV": 0.0, "states_at_fermi_level_per_eV_per_atom": 0.51, "unenhanced_sommerfeld_coefficient_mJ_per_K2_per_mol_of_atoms": 1.21, "density_g_per_cm3": 14.73, "volume_Å3_per_atom": 13.27, "magnetic_order": "none", "formation_energy_with_spin_orbit_eV_per_atom": -0.183, "band_gap_with_spin_orbit_eV": 0.0, "states_at_fermi_level_with_spin_orbit_per_eV_per_atom": 0.55, "dimensions_of_bonding": 3, "is_polar": false, "nearest_neighbours_Å": {"Ir–Zn": 2.55, "Ni–Zn": 2.56}, "neighbours": {"Ni": "8 Zn at 2.56 Å and 6 Ir (4 at 2.97 and 2 at 2.99 Å)", "Ir1": "8 Zn (4 at 2.57 and 4 at 2.61 Å), 4 Ir at 2.97 Å and 2 Ni at 2.99 Å", "Ir2": "8 Zn (2 at 2.55, 4 at 2.58 and 2 at 2.60 Å), 2 Ni at 2.97 Å and 4 Ir at 2.99 Å", "Ir3": "8 Zn (6 at 2.59 and 2 at 2.62 Å) and 6 Ir (2 at 2.97, 2 at 2.99 and 2 at 3.00 Å)", "Zn1": "6 Ir (2 at 2.55, 2 at 2.59 and 2 at 2.61 Å), 2 Ni at 2.56 Å and 5 Zn (1 at 2.91 and 4 at 2.96 Å)", "Zn2": "1 Ni at 2.56 Å, 7 Ir at 2.57 to 2.62 Å and 6 Zn at 2.96 to 3.02 Å"}, "lowest_mixture_of_other_formulas": [{"formula": "IrZn", "space_group": "C2/m", "share_of_atoms": 0.667, "formation_energy_eV_per_atom": -0.24, "structure_is_from": "OQMD"}, {"formula": "NiIrZn2", "space_group": "P4/mmm", "share_of_atoms": 0.333, "formation_energy_eV_per_atom": -0.256, "structure_is_from": "Alexandria"}], "energy_above_that_mixture_meV_per_atom": 49}, "structure": {"cell": {"a": 4.211, "b": 12.632, "c": 5.987}, "sites": [["Ni", "2a", 0, 0, 0], ["Ir", "2d", 0, 0, 0.5], ["Ir", "4i", 0, 0.334, 0], ["Ir", "4j", 0, 0.3346, 0.5], ["Zn", "4l", 0, 0.5, 0.2433], ["Zn", "8n", 0, 0.1648, 0.2481]], "relaxed_in": "r²SCAN", "before_relaxation": {"source": "a calculated one from the Alexandria database", "space_group": "Cmmm", "cell": {"a": 4.254, "b": 12.776, "c": 6.079}, "sites": [["Ni", "2a", 0, 0, 0], ["Ir", "2d", 0, 0, 0.5], ["Ir", "4i", 0, 0.3338, 0], ["Ir", "4j", 0, 0.3348, 0.5], ["Zn", "4l", 0, 0.5, 0.2427], ["Zn", "8n", 0, 0.1648, 0.2479]]}}, "notes_on_the_results": {"notes": ["No lower state came from starting with parallel or opposed spins."]}, "run_times": {"relaxation_and_ground_state": ["The learned potential PET-OMat, first guess at the structure, which DFT may not use (12 atoms): 11 s on 4 vCPUs (AMD EPYC).", "Our DFT code, r²SCAN single point, 6 runs (12 atoms): from 18 s (192 k-points, light settings) to 47 s (540 k-points) on 4 vCPUs (Intel Xeon), summing to 3.5 min.", "Our DFT code, r²SCAN single point, 4 runs (24 atoms, 96 k-points, spin-polarised, light settings): 16 to 46 s each on 16 vCPUs, summing to 1.7 min.", "Our DFT code, r²SCAN relaxation (12 atoms, 216 k-points, 5 steps): 7 s on 16 vCPUs (AMD EPYC).", "Our DFT code, r²SCAN single point with band energies (12 atoms, 320 k-points, bands at 244 k-points): 10 s on 16 vCPUs (AMD EPYC).", "Our DFT code, r²SCAN single point with density of states (12 atoms, 144 k-points, 1,152-point k-mesh for the density of states): 13 s on 16 vCPUs (Intel Xeon).", "Our DFT code, r²SCAN+SOC single point with density of states (12 atoms, 144 k-points, 1,152-point k-mesh for the density of states): 26 s on 16 vCPUs (AMD EPYC).", "Together these used 57 vCPU-minutes."]}}